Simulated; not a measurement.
{"layers_of": "N", "formula": "N", "series": "Only the coverage changes.", "face": "Ir(111)", "about": "Part of a network of reactions for the thermal atomic layer deposition of Ir on itself. The slab was cut from the crystal at rev-vdW-DF2's lattice (a = 3.859 Å), and is 11.1 Å thick, with its lowest 67% of atoms held. In rev-vdW-DF2's tests of this slab with Cl, CO and an adatom, a finer k-mesh than the energies' moved an energy of adsorption by up to 0.02 eV (1.0%), a wider cell (where the site was the same) by 0.05 eV (2.3%), and more held layers by 0.06 eV (2.9%), where the percentages are of those energies' mean size.", "method": "Plane-wave PAW DFT in our DFT code. rev-vdW-DF2 made the structures and vibrations, from starts that learned potentials proposed, and r²SCAN+rVV10, optB88-vdW and RPBE are single points on those structures. optB88-vdW is close kin to rev-vdW-DF2, so their agreement shows little. RPBE has no dispersion, so it binds large fragments too weakly, to the slab and to each other. A star marks what is adsorbed. Energies are electronic, with no zero-point energy unless they say so. PET-MAD ran with D3 dispersion. The slab is Ir96, with its lowest 64 atoms held, in a cell of 1.03 nm² by 27.5 Å, with a dipole correction. Its k-mesh is 2×2 shifted for structures and 3×3 shifted for energies, which are extrapolated from a Gaussian smearing of 0.2 eV. Each energy had a search for lower electronic states. rev-vdW-DF2's also tested for a magnet, and the other methods have spin only where it found one. Each layer is the lowest that was found with every copy whole and touching the slab, and with no atom of the slab over about 1.8 Å from its site. It has to repeat with the cell, so an order that doesn't fit is missed. Copies may not come within bonding distance, of about 1.25 single bonds, except by metal, Si or B atoms, or as bare P. Nothing here tests a layer against breaking up, or against a compound of the film.", "known_errors": ["Against 9 binding energies of H, O and small molecules on Ru, Rh and Ir, derived from measurements, the mean absolute error was 0.33 eV (29% of the mean size) in rev-vdW-DF2, 0.49 (43%) in r²SCAN+rVV10, 0.33 (29%) in optB88-vdW and 0.29 (25%) in RPBE. In rev-vdW-DF2, all of them were too strong. RPBE's error is mostly that of NH₃ and two alkanes, which it binds too weakly or not at all. In rev-vdW-DF2, 7 differences between them of over 0.2 eV (0.61 on average) were 25% off, and 100% had the right sign. So rev-vdW-DF2 missed our pass mark (0.2 eV and 25%, with differences under 50% off and 85% right in sign). Trends between faces are barely tested. No measured case had a halogen, a precursor or a large ligand, or was on Mo or a compound.", "Against the 7 densest layers seen in vacuum on Ru and Rh, the mean absolute error was 0.10 of a layer (17% of the mean size) in rev-vdW-DF2, 0.14 (23%) in r²SCAN+rVV10, 0.10 (17%) in optB88-vdW and 0.08 (14%) in RPBE. Ours end where one more molecule binds by under 30 kT, partly at assumed temperatures, and Cl's and Br's were 56% and 31% too dense in rev-vdW-DF2, though slow sticking may limit the measured ones. Against 2 measured falls of binding with coverage on Ru, the mean absolute error was 0.18 eV (41% of the mean size) in rev-vdW-DF2, 0.15 (34%) in r²SCAN+rVV10, 0.18 (40%) in optB88-vdW and 0.07 (16%) in RPBE. So rev-vdW-DF2 met our pass mark (20% in the layers, and 0.2 eV and 50% in the falls). No measured case was of a large ligand, or on Mo or a compound.", "For 42 random fragments and faces, a search twice as long from another seed differed by 0.010 eV a copy on average over 216 counts (4% of their mean change with coverage), and 0.24 at worst, where no atom of the slab had moved by over 0.8 Å. Where one had, it was 0.037 eV a copy on average over 69 counts (11% of their mean change with coverage), and 0.23 at worst.", "In 54 random cases with no spin in the narrower cells, VASP's r²SCAN+rVV10 gave the changes in a copy's mean energy with coverage within 0.011 eV of this program's on average (2.4% of their mean size), and 0.05 eV at worst."], "search": "At each count the learned potential PET-MAD began 64 to 80 relaxations, of ordered and random arrangements and of changes to the lowest. Another learned potential also ranked the lowest, with short anneals. DFT relaxed up to 4 of each count, and a lower one may exist.", "reaction": "½ N2(g) → N*", "how_to_read": "A further copy's energy is the mean for those added since the row before. Structures have z from the clean slab's highest atom. Only the last listed copy vibrates, with everything else still, and it needn't be a typical one.", "clean_face_in_rev-vdW-DF2": {"sides_Å": [[10.91, 0.0], [-5.46, 9.45]], "repeats_of_its_smallest_cell": 16, "work_function_eV": 5.75, "highest_atoms_Å": "Ir 0.00 0.00 -2.18; Ir -1.36 2.36 -2.18; Ir -2.72 4.72 -2.18; Ir -4.09 7.09 -2.18; Ir 2.73 0.00 -2.18; Ir 1.37 2.36 -2.18; Ir 0.00 4.72 -2.18; Ir -1.36 7.09 -2.18; Ir 5.46 0.00 -2.18; Ir 4.10 2.36 -2.18; Ir 2.73 4.72 -2.18; Ir 1.37 7.09 -2.18; Ir 8.19 0.00 -2.18; Ir 6.83 2.36 -2.18; Ir 5.46 4.72 -2.18; Ir 4.10 7.09 -2.18; Ir 0.01 1.57 0.00; Ir -1.35 3.93 0.00; Ir -2.72 6.29 0.00; Ir -4.08 8.66 0.00; Ir 2.74 1.57 0.00; Ir 1.38 3.93 0.00; Ir 0.01 6.29 0.00; Ir -1.35 8.66 0.00; Ir 5.47 1.57 0.00; Ir 4.11 3.93 0.00; Ir 2.74 6.29 0.00; Ir 1.38 8.66 0.00; Ir 8.20 1.57 0.00; Ir 6.83 3.93 0.00; Ir 5.47 6.29 0.00; Ir 4.11 8.66 0.00"}, "layers": [{"copies": 1, "per_nm²": 1.0, "each_further_copy_eV": {"rev-vdW-DF2": -0.35, "r²SCAN+rVV10": -0.47, "optB88-vdW": -0.26, "RPBE": 0.1, "range": "0.57 eV, 193% of their mean size (0.21 eV without RPBE)", "signs": "differ, but only by RPBE's"}, "in_rev-vdW-DF2": {"copies_by_their_bonds": {"N to 3 Ir": 1}, "bonds_to_the_slab_Å": {"N–Ir": "1.95"}, "mean_bader_charge_e": -0.75, "work_function_eV": 5.77, "largest_move_of_a_slab_atom_Å": 0.1, "the_last_copy's_wavenumbers_cm-1": "459 465 535", "structure_Å": "N 0.02 4.71 1.12"}}, {"copies": 4, "per_nm²": 3.9, "each_further_copy_eV": {"rev-vdW-DF2": -0.2, "r²SCAN+rVV10": -0.29, "optB88-vdW": -0.12, "RPBE": 0.22, "range": "0.51 eV, 246% of their mean size (0.17 eV without RPBE)", "signs": "differ, but only by RPBE's"}, "mean_of_all_copies_eV": {"rev-vdW-DF2": -0.24, "r²SCAN+rVV10": -0.34, "optB88-vdW": -0.16, "RPBE": 0.19}, "in_rev-vdW-DF2": {"copies_by_their_bonds": {"N to 3 Ir": 4}, "bonds_to_the_slab_Å": {"N–Ir": "1.94 to 1.96"}, "to_the_nearest_other_copy_Å": "4.73", "mean_bader_charge_e": -0.73, "work_function_eV": 5.93, "largest_move_of_a_slab_atom_Å": 0.1, "the_last_copy's_wavenumbers_cm-1": "446 457 554", "structure_Å": "N -4.09 7.09 1.18; N 0.00 4.73 1.18; N 4.09 2.36 1.18; N 8.18 0.00 1.18"}}, {"copies": 6, "per_nm²": 5.8, "each_further_copy_eV": {"rev-vdW-DF2": 0.31, "r²SCAN+rVV10": 0.24, "optB88-vdW": 0.37, "RPBE": 0.71, "range": "0.47 eV, 115% of their mean size (0.13 eV without RPBE)", "signs": "agree"}, "mean_of_all_copies_eV": {"rev-vdW-DF2": -0.06, "r²SCAN+rVV10": -0.15, "optB88-vdW": 0.02, "RPBE": 0.37}, "in_rev-vdW-DF2": {"copies_by_their_bonds": {"N to 3 Ir": 6}, "bonds_to_the_slab_Å": {"N–Ir": "1.93 to 2.02"}, "to_the_nearest_other_copy_Å": "2.90 to 2.91", "mean_bader_charge_e": -0.7, "work_function_eV": 6.12, "largest_move_of_a_slab_atom_Å": 0.18, "the_last_copy's_wavenumbers_cm-1": "424 473 565", "structure_Å": "N 1.46 2.40 1.24; N 5.47 9.33 1.24; N -2.62 4.78 1.24; N 5.39 4.78 1.24; N 1.37 6.99 1.24; N -0.10 9.50 1.24"}}, {"copies": 8, "per_nm²": 7.8, "each_further_copy_eV": {"rev-vdW-DF2": 0.75, "r²SCAN+rVV10": 0.71, "optB88-vdW": 0.83, "RPBE": 1.18, "range": "0.47 eV, 54% of their mean size (0.12 eV without RPBE)", "signs": "agree"}, "mean_of_all_copies_eV": {"rev-vdW-DF2": 0.15, "r²SCAN+rVV10": 0.07, "optB88-vdW": 0.22, "RPBE": 0.57}, "in_rev-vdW-DF2": {"copies_by_their_bonds": {"N to 3 Ir": 8}, "bonds_to_the_slab_Å": {"N–Ir": "1.92 to 2.02"}, "to_the_nearest_other_copy_Å": "2.83", "mean_bader_charge_e": -0.67, "work_function_eV": 6.3, "largest_move_of_a_slab_atom_Å": 0.15, "the_last_copy's_wavenumbers_cm-1": "426 496 576", "structure_Å": "N 6.93 2.30 1.28; N -3.98 7.03 1.28; N 1.47 2.30 1.28; N -0.10 4.66 1.28; N 5.36 9.38 1.28; N 5.36 4.66 1.28; N 1.47 7.03 1.28; N -0.10 9.39 1.28"}}, {"copies": 10, "per_nm²": 9.7, "each_further_copy_eV": {"rev-vdW-DF2": 1.21, "r²SCAN+rVV10": 1.18, "optB88-vdW": 1.29, "RPBE": 1.63, "range": "0.45 eV, 34% of their mean size (0.11 eV without RPBE)", "signs": "agree"}, "mean_of_all_copies_eV": {"rev-vdW-DF2": 0.36, "r²SCAN+rVV10": 0.29, "optB88-vdW": 0.44, "RPBE": 0.78}, "in_rev-vdW-DF2": {"copies_by_their_bonds": {"N to 3 Ir": 10}, "bonds_to_the_slab_Å": {"N–Ir": "1.91 to 2.03"}, "to_the_nearest_other_copy_Å": "2.71 to 3.10", "mean_bader_charge_e": -0.64, "work_function_eV": 6.52, "largest_move_of_a_slab_atom_Å": 0.19, "the_last_copy's_wavenumbers_cm-1": "445 495 548", "structure_Å": "N -2.77 9.57 1.27; N 2.75 7.86 1.43; N 5.49 4.85 1.27; N 6.83 2.39 1.31; N -1.47 6.99 1.28; N 2.74 4.72 1.34; N 0.07 9.47 1.34; N 0.02 4.72 1.31; N 9.56 2.35 1.31; N -0.02 -0.05 1.33"}}, {"copies": 12, "per_nm²": 11.6, "each_further_copy_eV": {"rev-vdW-DF2": 1.48, "r²SCAN+rVV10": 1.46, "optB88-vdW": 1.57, "RPBE": 1.94, "range": "0.48 eV, 30% of their mean size (0.11 eV without RPBE)", "signs": "agree"}, "mean_of_all_copies_eV": {"rev-vdW-DF2": 0.55, "r²SCAN+rVV10": 0.48, "optB88-vdW": 0.62, "RPBE": 0.98}, "in_rev-vdW-DF2": {"copies_by_their_bonds": {"N to 3 Ir": 12}, "bonds_to_the_slab_Å": {"N–Ir": "1.96 to 2.02"}, "to_the_nearest_other_copy_Å": "2.61 to 3.02", "mean_bader_charge_e": -0.62, "work_function_eV": 6.8, "largest_move_of_a_slab_atom_Å": 0.21, "the_last_copy's_wavenumbers_cm-1": "467 501 536", "structure_Å": "N -2.75 9.51 1.35; N 2.74 7.87 1.44; N 5.50 4.77 1.31; N 6.92 2.38 1.34; N -1.33 6.99 1.34; N 2.68 4.79 1.34; N 0.12 9.38 1.39; N 4.04 2.35 1.35; N 0.01 4.72 1.31; N -4.11 7.03 1.31; N 9.56 2.36 1.31; N -0.08 0.01 1.34"}}, {"copies": 14, "per_nm²": 13.6, "each_further_copy_eV": {"rev-vdW-DF2": 1.66, "r²SCAN+rVV10": 1.64, "optB88-vdW": 1.75, "RPBE": 2.13, "range": "0.49 eV, 27% of their mean size (0.11 eV without RPBE)", "signs": "agree"}, "mean_of_all_copies_eV": {"rev-vdW-DF2": 0.7, "r²SCAN+rVV10": 0.65, "optB88-vdW": 0.78, "RPBE": 1.14}, "in_rev-vdW-DF2": {"copies_by_their_bonds": {"N to 3 Ir": 14}, "bonds_to_the_slab_Å": {"N–Ir": "1.97 to 2.03"}, "to_the_nearest_other_copy_Å": "2.61 to 3.02", "mean_bader_charge_e": -0.6, "work_function_eV": 7.23, "largest_move_of_a_slab_atom_Å": 0.21, "the_last_copy's_wavenumbers_cm-1": "477 486 566", "structure_Å": "N -2.73 9.43 1.36; N 1.35 2.37 1.36; N 2.73 7.88 1.45; N 5.42 4.81 1.36; N 6.88 2.28 1.36; N -1.27 7.08 1.36; N 2.73 4.86 1.37; N 0.12 9.38 1.37; N -2.72 4.72 1.41; N 4.11 2.37 1.36; N 0.04 4.81 1.36; N -4.18 7.08 1.36; N 9.49 2.28 1.36; N -0.11 -0.07 1.37"}}, {"copies": 16, "per_nm²": 15.5, "each_further_copy_eV": {"rev-vdW-DF2": 1.8, "r²SCAN+rVV10": 1.76, "optB88-vdW": 1.92, "RPBE": 2.35, "range": "0.59 eV, 30% of their mean size (0.16 eV without RPBE)", "signs": "agree"}, "mean_of_all_copies_eV": {"rev-vdW-DF2": 0.84, "r²SCAN+rVV10": 0.79, "optB88-vdW": 0.93, "RPBE": 1.29}, "in_rev-vdW-DF2": {"copies_by_their_bonds": {"N to 3 Ir": 16}, "bonds_to_the_slab_Å": {"N–Ir": "2.00 to 2.01"}, "to_the_nearest_other_copy_Å": "2.73", "mean_bader_charge_e": -0.58, "work_function_eV": 7.52, "largest_move_of_a_slab_atom_Å": 0.14, "the_last_copy's_wavenumbers_cm-1": "524 526 593", "structure_Å": "N 2.73 9.46 1.38; N -1.37 7.09 1.38; N 6.82 2.37 1.38; N -2.73 9.46 1.38; N 4.09 2.37 1.38; N -1.37 2.37 1.38; N 0.00 4.73 1.38; N 4.09 7.09 1.38; N 1.36 2.37 1.38; N -5.46 9.46 1.38; N 2.73 4.73 1.38; N -4.09 7.09 1.38; N 5.46 4.73 1.38; N -2.73 4.73 1.38; N 1.36 7.09 1.38; N 5.46 0.00 1.38"}}], "denser_layers": "With 17 copies PET-MAD's relaxations left no such layer: two copies came within bonding distance (32 starts). DFT didn't try that count. So the last row is where the search ended, and a real layer may saturate before or after it.", "whether_the_methods_agree_on_further_copies": {"margin_eV": 0.05, "on_each_member's_sign": {"agree": 6, "disagree": 2}, "on_each_pair's_order": {"agree": 28, "disagree": 0}}, "at_equilibrium": {"about": "Which of these counts, or none, has the lowest free energy under 10 Pa of N2 as an ideal gas. Every copy is given the last one's harmonic vibrations, or the nearest row's where that copy isn't bound as most are, with modes under 50 cm⁻¹ raised to that. The entropy of their arrangement is left out, so it's rough, and it says nothing of how fast the layer forms, or of whether it reacts instead.", "°C": [200, 300, 400], "copies": {"rev-vdW-DF2": [0, 0, 0], "r²SCAN+rVV10": [0, 0, 0], "optB88-vdW": [0, 0, 0], "RPBE": [0, 0, 0]}, "the_next_lowest_in_rev-vdW-DF2": ["1, at +0.26 eV a cell", "1, at +0.38 eV a cell", "1, at +0.51 eV a cell"]}, "run_times": ["a search for a fragment's layers with the learned potential PET-MAD (116 atoms): 1,474 s on 16 vCPUs (AMD EPYC).", "anneals by molecular dynamics, and relaxations with a learned potential, and not DFT, 8 runs (97 to 112 atoms): 90 to 120 s each on one shared H100.", "relaxations with a learned potential, and not DFT, 8 runs (97 to 112 atoms): 1 s each on one shared H100.", "rev-vdW-DF2 relaxation of a slab in our DFT code, 28 runs (96 to 112 atoms): 58 to 150 s each on 16 vCPUs (AMD EPYC, Intel Xeon).", "rev-vdW-DF2 single point on a slab in our DFT code, with a search for lower electronic states, 10 runs (96 to 112 atoms): 30 to 645 s each on 16 vCPUs (AMD EPYC).", "r²SCAN+rVV10 single point on a slab in our DFT code, with a search for lower electronic states, 9 runs (96 to 112 atoms): 189 to 267 s each on 16 vCPUs (AMD EPYC).", "optB88-vdW single point on a slab in our DFT code, with a search for lower electronic states, 9 runs (96 to 112 atoms): 52 to 90 s each on 16 vCPUs (AMD EPYC).", "RPBE single point on a slab in our DFT code, with a search for lower electronic states, 9 runs (96 to 112 atoms): 39 to 96 s each on 16 vCPUs (AMD EPYC).", "rev-vdW-DF2 force constants of an adsorbate by finite differences in our DFT code, 8 runs (97 to 112 atoms): 123 to 191 s each on 16 vCPUs (AMD EPYC)."]}